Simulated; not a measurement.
{"material": "Pa-3 PdSb₂(111) on P2₁/m Ir₄Si₅(001)", "family": "joints between two conductors", "design": {"substrate": "Ir4Si5", "film": "PdSb2", "fit": 1}, "method": "One abrupt interface between two stoichiometric slabs in vacuum, at 0 K, with the film strained to the substrate. Each crystal was relaxed beforehand in r²SCAN+rVV10 in VASP. The learned potential PET-MAD ranked its faces and endings, and with D3 chose the arrangement, and but for a ferromagnet set the film's thinning and inner displacements and each slab's far face, which DFT holds as they are. r²SCAN+rVV10 in our DFT code (PAW, 480 eV, dipole correction) relaxed up to 6 Å on each side of the interface, and the same atoms of each slab alone, for up to three pairs of endings. The values are those of the pair with the highest work of separation less what its two cuts cost in the potential.", "check_against_measurements": {"summary": "The works were compared with published values for 30 pairs. The 6 pairs of solid elements, whose values rest on estimated surface energies, were 0.27 J/m² off (root mean square), but the 24 of a metal on a carbide, nitride or boride, mostly measured as liquid drops and then raised by 28% (the median by which the solid metals' calculated surface energies exceed their liquids' measured surface tensions), were 1.3 J/m² too high on average, and their differences hardly beat predicting none (1.15 against 1.26 J/m²). The work functions of 41 faces, nearly all of elements, were 0.31 eV off, and 0.11 eV too low on average. Works between other compounds, and the distance, are unchecked. About a fifth of the library was added after this comparison: most of its magnets, ordered alloys and semimetals, every crystal of over 24 atoms, and those with Pr, Nd or a noble gas.", "properties": {"work of separation": {"bar": "missed, with an error in a change of 1.18 J/m², against a bar of 0.45 and 1.44 for predicting no change", "least_change_taken_as_resolved": "1.45 J/m²"}, "contact potential": {"bar": "missed, with an error in a change of 0.41 eV, against a bar of 0.30 and 0.82 for predicting no change", "least_change_taken_as_resolved": "0.45 eV"}}}, "known_limit": "Where a line on other endings gives only their values, their warnings weren't printed. Such an ending may have a field, charge in its bands, next to no gap or rearranged atoms, as about half of those in a test of junctions did.", "warnings": ["Nothing tests whether the two crystals would react, or whether this interface could be grown. Other faces, endings or oxygen contents can give very different values."], "caution": "Some of these results are doubtful; see the notes after them.", "substrate": {"formula": "Ir4Si5", "space_group": "P2_1/m", "lattice_lengths_A": [5.893, 3.611, 12.346], "face": "(001)", "cells_in_the_ending": 1, "outer_planes_before_relaxing": "Si, Si at 1.0 Å, Ir₂ at 1.6 Å, Si at 2.7 Å", "bare_work_function_eV": 4.37}, "film": {"formula": "PdSb2", "space_group": "Pa-3", "lattice_lengths_A": [6.495, 6.495, 6.495], "face": "(111)", "cells_in_the_ending": 1, "outer_planes_before_relaxing": "Pd₄, Sb at 0.5 Å, Sb₃ at 1.4 Å, Sb₃ at 2.3 Å", "bare_work_function_eV": 4.64}, "fit": "2 cells of PdSb₂(111) on 7 of Ir₄Si₅(001), with [10-1] along [120], in 149.0 Å² and 222 atoms; the film is strained by +4.0% and −2.0% in the plane and −0.8% along its normal", "values": {"work_of_separation_J_per_m2": 2.19, "shortest_distance_across_A": 2.35, "contact_potential_eV": 0.27}, "standard_errors": {}, "definitions": {"work_of_separation_J_per_m2": "The energy to part the interface into two relaxed slabs, with the film still strained.", "shortest_distance_across_A": "The shortest distance between an atom of the substrate and one of the film.", "contact_potential_eV": "The film's work function less the substrate's, on the bare faces that join."}, "search": ["the learned potential PET-MAD, with D3's dispersion, relaxed 126 placings of 9 pairs of endings, and has a work of separation of 2.37 J/m² for this one", "Ir₄Si₅ ends, before relaxing and in one cell of its face, in Si, Si at 1.0 Å, Ir₂ at 1.6 Å, Si at 2.7 Å", "PdSb₂ ends, before relaxing and in one cell of its face, in Pd₄, Sb at 0.5 Å, Sb₃ at 1.4 Å, Sb₃ at 2.3 Å"], "other_endings": ["in the same DFT with Ir₄Si₅ ending in Ir, Si at 0.3 Å, Si at 1.1 Å, Si at 2.1 Å, which ranks 0.15 J/m² behind: contact potential −0.47 eV and work of separation 2.21 J/m²", "in the same DFT with Ir₄Si₅ ending in Si, Ir at 0.3 Å, Ir at 1.5 Å, Si at 1.9 Å, which ranks 0.19 J/m² behind: contact potential −0.16 eV and work of separation 1.99 J/m²"], "bonding": "shortest distance across 2.35 Å (Pd–Si, the film's atom first); contacts within 1.17 times their covalent radii and 0.7 Å of both atoms' shortest: Pd–Si 14.1 per nm² at 2.35–2.73 Å, Sb–Si 4.7 per nm² at 2.54–2.72 Å, Pd–Ir 6.0 per nm² at 2.76–3.05 Å, Sb–Ir 1.3 per nm² at 2.85–2.87 Å", "structure": {"cell_A": [[-7.223, 5.893, 0.0], [-10.834, -11.786, 0.0], [0.0, 0.0, 40.32]], "symbols": "Si Ir Ir Si Si Si Ir Ir Si Si Ir Ir Si Si Ir Ir Si Si Si Ir Ir Si Si Si Ir Ir Si Si Ir Ir Si Si Ir Ir Si Si Si Ir Ir Si Si Si Ir Ir Si Si Ir Ir Si Si Ir Ir Si Si Si Ir Ir Si Si Si Ir Ir Si Si Ir Ir Si Si Ir Ir Si Si Si Ir Ir Si Si Si Ir Ir Si Si Ir Ir Si Si Ir Ir Si Si Si Ir Ir Si Si Si Ir Ir Si Si Ir Ir Si Si Ir Ir Si Si Si Ir Ir Si Si Si Ir Ir Si Si Ir Ir Si Si Ir Ir Si Si Sb Sb Sb Sb Sb Sb Sb Sb Pd Pd Pd Pd Sb Sb Sb Sb Sb Sb Sb Sb Pd Pd Pd Pd Sb Sb Sb Sb Sb Sb Sb Sb Pd Pd Pd Pd Sb Sb Sb Sb Sb Sb Sb Sb Pd Pd Pd Pd Sb Sb Sb Sb Sb Sb Sb Sb Pd Pd Pd Pd Sb Sb Sb Sb Sb Sb Sb Sb Pd Pd Pd Pd Sb Sb Sb Sb Sb Sb Sb Sb Pd Pd Pd Pd Sb Sb Sb Sb Sb Sb Sb Sb Pd Pd Pd Pd", "substrate_atoms": 126, "positions_from_the_learned_potential_A": [[-11.74, -5.39, 6.76], [-6.32, -6.83, 7.11], [-11.74, -3.44, 8.18], [-13.54, -4.97, 8.53], [-13.54, -1.75, 9.28], [-11.74, -4.45, 10.29], [-13.54, -5.77, 10.86], [-11.74, -2.19, 10.91], [-13.54, -3.48, 11.98], [-11.74, -0.59, 12.73], [-13.56, -5.2, 13.68], [-11.74, -2.85, 13.63], [-13.55, -1.57, 14.53], [-11.77, -4.51, 15.35], [-13.49, -5.86, 16.49], [-11.89, -2.26, 16.36], [-13.55, -3.67, 17.22], [-11.67, -0.4, 17.85], [-8.13, -5.39, 6.76], [-9.93, -0.93, 7.11], [-8.13, -3.44, 8.18], [-9.93, -4.97, 8.53], [-9.93, -1.75, 9.28], [-8.12, -4.45, 10.29], [-9.93, -5.77, 10.86], [-8.13, -2.19, 10.91], [-9.93, -3.48, 11.98], [-8.11, -0.61, 12.74], [-9.93, -5.22, 13.63], [-8.1, -2.86, 13.64], [-9.92, -1.6, 14.53], [-8.11, -4.53, 15.38], [-9.98, -5.79, 16.32], [-8.07, -2.28, 16.36], [-10.02, -3.45, 17.04], [-8.06, -0.45, 17.91], [-8.13, 0.5, 6.76], [-2.71, -0.93, 7.11], [-8.13, 2.45, 8.18], [-9.93, 0.92, 8.53], [-2.71, -1.75, 9.28], [-8.12, 1.44, 10.29], [-9.93, 0.13, 10.86], [-8.13, 3.71, 10.91], [-9.93, 2.41, 11.98], [-0.9, -0.59, 12.75], [-9.92, 0.67, 13.63], [-8.12, 3.06, 13.65], [-2.72, -1.55, 14.57], [-8.11, 1.33, 15.36], [-9.89, -0.01, 16.32], [-8.18, 3.59, 16.34], [-9.95, 2.27, 17.22], [-1.2, -0.69, 17.99], [-11.74, 0.5, 6.76], [-6.32, -0.93, 7.11], [-4.52, -3.44, 8.18], [-6.32, -4.97, 8.53], [-6.32, -1.75, 9.28], [-4.51, -4.45, 10.29], [-6.32, -5.77, 10.86], [-4.52, -2.19, 10.91], [-6.32, -3.48, 11.98], [-4.51, -0.59, 12.74], [-6.32, -5.22, 13.66], [-4.51, -2.85, 13.61], [-6.3, -1.55, 14.58], [-4.48, -4.58, 15.32], [-6.31, -5.84, 16.42], [-4.5, -2.36, 16.28], [-6.25, -3.63, 17.2], [-4.57, -0.77, 17.94], [-4.51, 0.5, 6.76], [-6.32, 4.96, 7.11], [-4.52, 2.45, 8.18], [-6.32, 0.92, 8.53], [-6.32, 4.14, 9.28], [-4.51, 1.44, 10.29], [-6.32, 0.13, 10.86], [-15.35, -8.08, 10.91], [-6.32, 2.41, 11.98], [-15.36, -6.48, 12.75], [-6.33, 0.69, 13.68], [-4.53, 3.06, 13.63], [-6.31, 4.34, 14.62], [-4.52, 1.39, 15.31], [-6.25, 0.08, 16.46], [-4.49, 3.6, 16.41], [-6.37, 2.38, 17.12], [-15.24, -6.46, 17.98], [-0.9, 0.5, 6.76], [-13.54, -6.83, 7.11], [-11.74, -9.33, 8.18], [-2.71, 0.92, 8.53], [-13.54, -7.65, 9.28], [-11.74, -10.34, 10.29], [-2.71, 0.13, 10.86], [-11.74, -8.08, 10.91], [-13.54, -9.37, 11.98], [-11.75, -6.49, 12.75], [-2.71, 0.69, 13.68], [-11.75, -8.75, 13.65], [-13.56, -7.46, 14.59], [-11.75, -10.45, 15.41], [-2.81, 0.09, 16.47], [-11.75, -8.13, 16.34], [-13.47, -9.42, 17.19], [-11.68, -6.36, 18.02], [-15.35, -5.39, 6.76], [-9.93, -6.83, 7.11], [-15.35, -3.44, 8.18], [-17.16, -4.97, 8.53], [-9.93, -7.65, 9.28], [-15.35, -4.45, 10.29], [-17.15, -5.77, 10.86], [-8.13, -8.08, 10.91], [-9.93, -9.37, 11.98], [-8.13, -6.5, 12.74], [-17.17, -5.21, 13.67], [-8.14, -8.76, 13.66], [-9.93, -7.47, 14.56], [-15.32, -4.57, 15.4], [-17.12, -5.8, 16.43], [-8.01, -8.16, 16.39], [-9.88, -9.32, 17.04], [-8.18, -6.25, 17.81], [-8.1, -2.69, 33.56], [-5.91, -4.48, 32.48], [-1.7, -0.6, 32.51], [-7.57, 0.04, 32.48], [-11.25, -0.94, 31.4], [-4.96, -0.88, 31.59], [-8.03, -6.13, 31.45], [-8.0, -2.65, 30.69], [-4.46, 1.25, 30.05], [-8.04, 4.25, 30.17], [-8.96, -0.18, 30.15], [-5.37, -3.13, 30.17], [-9.92, 2.32, 29.76], [-6.74, 0.56, 28.78], [-5.83, -5.32, 28.71], [-2.63, -0.22, 28.78], [-5.8, -1.93, 27.78], [-8.51, -4.84, 27.86], [-9.88, -1.15, 27.81], [-9.84, 2.27, 26.88], [-8.08, -2.63, 26.44], [-11.69, 0.33, 26.44], [-3.57, -1.15, 26.44], [-7.17, 1.79, 26.44], [-4.51, 1.32, 26.01], [-10.34, -3.35, 25.1], [-7.65, -0.41, 25.02], [-6.28, -4.11, 25.06], [-7.62, 3.0, 24.06], [-10.32, 0.08, 24.14], [-4.47, -2.12, 24.1], [-4.46, 1.27, 23.17], [-9.89, 2.3, 22.77], [-6.37, -0.64, 22.7], [-7.18, -5.0, 22.71], [-10.8, -2.2, 22.73], [-8.17, -2.55, 22.21], [-4.86, -4.27, 21.32], [-2.25, -1.45, 21.21], [-8.18, 1.05, 21.11], [-11.46, -1.02, 20.46], [-4.94, -0.82, 20.49], [-8.02, -6.25, 20.49], [-7.98, -2.91, 19.11], [-13.57, -1.79, 18.78], [-8.47, 3.14, 19.1], [-9.82, 0.62, 19.05], [-4.52, -3.06, 18.97], [-17.13, -5.64, 33.56], [-14.94, -7.42, 32.48], [-10.73, -3.55, 32.51], [-9.37, -8.8, 32.48], [-13.05, -9.78, 31.4], [-13.99, -3.83, 31.59], [-6.23, 2.71, 31.45], [-17.03, -5.6, 30.69], [-13.49, -1.7, 30.05], [-9.85, -4.59, 30.17], [-10.76, -9.02, 30.15], [-14.4, -6.08, 30.17], [-11.73, -6.52, 29.76], [-8.55, -8.28, 28.78], [-14.86, -8.27, 28.71], [-11.66, -3.17, 28.78], [-14.83, -4.88, 27.78], [-6.71, 4.0, 27.86], [-11.69, -9.99, 27.81], [-11.64, -6.57, 26.88], [-17.11, -5.57, 26.44], [-13.5, -8.51, 26.44], [-12.59, -4.1, 26.44], [-8.98, -7.05, 26.44], [-13.54, -1.62, 26.01], [-1.31, -0.4, 25.1], [-9.45, -9.25, 25.02], [-15.3, -7.05, 25.06], [-9.43, -5.84, 24.06], [-12.13, -8.76, 24.14], [-13.49, -5.07, 24.1], [-13.46, -1.65, 23.18], [-11.64, -6.52, 22.76], [-15.3, -3.58, 22.69], [-5.37, 3.76, 22.74], [-1.78, 0.79, 22.69], [-17.2, -5.51, 22.51], [-13.81, -7.45, 21.58], [-11.28, -4.43, 21.15], [-10.03, -8.07, 21.28], [-2.45, 1.91, 20.28], [-14.01, -3.96, 20.34], [-6.05, 3.06, 20.21], [-10.37, -10.95, 19.11], [-4.53, 1.57, 18.58], [-9.88, -4.91, 18.96], [-11.38, -8.53, 19.01], [-15.62, -6.17, 20.29]], "relaxed_positions_A": [[-11.74, -5.39, 6.76], [-6.32, -6.83, 7.11], [-11.74, -3.44, 8.18], [-13.54, -4.97, 8.53], [-13.54, -1.75, 9.28], [-11.74, -4.45, 10.29], [-13.54, -5.77, 10.86], [-11.74, -2.19, 10.91], [-13.54, -3.48, 11.98], [-11.74, -0.59, 12.75], [-13.56, -5.21, 13.68], [-11.76, -2.85, 13.65], [-13.56, -1.56, 14.55], [-11.76, -4.52, 15.34], [-13.5, -5.85, 16.5], [-11.8, -2.29, 16.38], [-13.54, -3.63, 17.16], [-11.64, -0.41, 17.84], [-8.13, -5.39, 6.76], [-9.93, -0.93, 7.11], [-8.13, -3.44, 8.18], [-9.93, -4.97, 8.53], [-9.93, -1.75, 9.28], [-8.12, -4.45, 10.29], [-9.93, -5.77, 10.86], [-8.13, -2.19, 10.91], [-9.93, -3.48, 11.98], [-8.12, -0.61, 12.76], [-9.95, -5.21, 13.62], [-8.12, -2.87, 13.65], [-9.93, -1.58, 14.54], [-8.14, -4.54, 15.38], [-9.99, -5.82, 16.32], [-8.12, -2.33, 16.38], [-10.0, -3.52, 17.1], [-8.08, -0.5, 18.0], [-8.13, 0.5, 6.76], [-2.71, -0.93, 7.11], [-8.13, 2.45, 8.18], [-9.93, 0.92, 8.53], [-2.71, -1.75, 9.28], [-8.12, 1.44, 10.29], [-9.93, 0.13, 10.86], [-8.13, 3.71, 10.91], [-9.93, 2.41, 11.98], [-0.92, -0.59, 12.77], [-9.93, 0.68, 13.63], [-8.13, 3.06, 13.65], [-2.71, -1.55, 14.59], [-8.13, 1.39, 15.35], [-9.85, 0.02, 16.34], [-8.12, 3.6, 16.37], [-9.94, 2.33, 17.24], [-1.2, -0.72, 18.07], [-11.74, 0.5, 6.76], [-6.32, -0.93, 7.11], [-4.52, -3.44, 8.18], [-6.32, -4.97, 8.53], [-6.32, -1.75, 9.28], [-4.51, -4.45, 10.29], [-6.32, -5.77, 10.86], [-4.52, -2.19, 10.91], [-6.32, -3.48, 11.98], [-4.51, -0.6, 12.76], [-6.33, -5.21, 13.67], [-4.5, -2.86, 13.63], [-6.32, -1.57, 14.55], [-4.47, -4.57, 15.35], [-6.31, -5.87, 16.45], [-4.5, -2.34, 16.32], [-6.28, -3.64, 17.14], [-4.65, -0.63, 17.87], [-4.51, 0.5, 6.76], [-6.32, 4.96, 7.11], [-4.52, 2.45, 8.18], [-6.32, 0.92, 8.53], [-6.32, 4.14, 9.28], [-4.51, 1.44, 10.29], [-6.32, 0.13, 10.86], [-15.35, -8.08, 10.91], [-6.32, 2.41, 11.98], [-15.36, -6.5, 12.77], [-6.33, 0.68, 13.65], [-4.52, 3.04, 13.68], [-6.32, 4.34, 14.6], [-4.58, 1.32, 15.36], [-6.4, 0.03, 16.41], [-4.58, 3.53, 16.45], [-6.39, 2.27, 17.25], [-15.26, -6.47, 17.96], [-0.9, 0.5, 6.76], [-13.54, -6.83, 7.11], [-11.74, -9.33, 8.18], [-2.71, 0.92, 8.53], [-13.54, -7.65, 9.28], [-11.74, -10.34, 10.29], [-2.71, 0.13, 10.86], [-11.74, -8.08, 10.91], [-13.54, -9.37, 11.98], [-11.76, -6.5, 12.76], [-2.73, 0.69, 13.68], [-11.75, -8.75, 13.66], [-13.55, -7.46, 14.6], [-11.74, -10.43, 15.41], [-2.75, 0.08, 16.48], [-11.77, -8.16, 16.38], [-13.53, -9.43, 17.1], [-11.72, -6.35, 18.02], [-15.35, -5.39, 6.76], [-9.93, -6.83, 7.11], [-15.35, -3.44, 8.18], [-17.16, -4.97, 8.53], [-9.93, -7.65, 9.28], [-15.35, -4.45, 10.29], [-17.15, -5.77, 10.86], [-8.13, -8.08, 10.91], [-9.93, -9.37, 11.98], [-8.13, -6.5, 12.76], [-17.17, -5.21, 13.67], [-8.13, -8.76, 13.66], [-9.94, -7.47, 14.55], [-15.34, -4.57, 15.41], [-17.15, -5.81, 16.44], [-8.06, -8.17, 16.39], [-9.91, -9.36, 17.04], [-8.2, -6.28, 17.83], [-8.03, -2.63, 33.65], [-5.84, -4.41, 32.57], [-1.64, -0.54, 32.6], [-7.5, 0.1, 32.57], [-11.18, -0.87, 31.48], [-4.89, -0.82, 31.68], [-7.97, -6.06, 31.54], [-7.94, -2.58, 30.77], [-4.39, 1.31, 30.13], [-7.97, 4.32, 30.26], [-8.89, -0.11, 30.24], [-5.31, -3.06, 30.26], [-9.86, 2.39, 29.84], [-6.68, 0.62, 28.87], [-5.76, -5.26, 28.8], [-2.56, -0.15, 28.86], [-5.74, -1.86, 27.87], [-8.45, -4.77, 27.94], [-9.82, -1.08, 27.9], [-9.77, 2.33, 26.96], [-8.02, -2.56, 26.52], [-11.63, 0.39, 26.52], [-3.5, -1.09, 26.52], [-7.11, 1.86, 26.53], [-4.45, 1.39, 26.09], [-10.28, -3.28, 25.18], [-7.58, -0.34, 25.11], [-6.21, -4.04, 25.14], [-7.56, 3.07, 24.15], [-10.26, 0.14, 24.23], [-4.4, -2.05, 24.18], [-4.36, 1.31, 23.25], [-9.86, 2.38, 22.81], [-6.31, -0.54, 22.73], [-7.14, -4.93, 22.77], [-10.77, -2.13, 22.79], [-8.14, -2.47, 22.26], [-4.83, -4.22, 21.36], [-2.19, -1.42, 21.2], [-8.22, 1.09, 21.15], [-11.42, -0.96, 20.49], [-4.87, -0.73, 20.47], [-7.94, -6.19, 20.52], [-7.89, -2.88, 19.19], [-13.54, -1.78, 18.78], [-8.2, 3.05, 19.12], [-9.85, 0.72, 19.05], [-4.75, -3.03, 18.98], [-17.06, -5.57, 33.65], [-14.87, -7.36, 32.57], [-10.67, -3.48, 32.6], [-9.31, -8.74, 32.57], [-12.99, -9.71, 31.48], [-13.92, -3.76, 31.68], [-6.16, 2.78, 31.54], [-16.96, -5.53, 30.77], [-13.42, -1.63, 30.13], [-9.78, -4.52, 30.26], [-10.7, -8.95, 30.24], [-14.34, -6.01, 30.26], [-11.66, -6.45, 29.84], [-8.48, -8.22, 28.87], [-14.79, -8.2, 28.8], [-11.59, -3.1, 28.86], [-14.77, -4.81, 27.87], [-6.64, 4.07, 27.94], [-11.62, -9.92, 27.9], [-11.58, -6.51, 26.96], [-17.04, -5.51, 26.52], [-13.43, -8.45, 26.52], [-12.53, -4.03, 26.52], [-8.91, -6.98, 26.53], [-13.48, -1.56, 26.09], [-1.25, -0.33, 25.18], [-9.39, -9.18, 25.11], [-15.24, -6.99, 25.14], [-9.36, -5.77, 24.15], [-12.06, -8.7, 24.23], [-13.43, -5.0, 24.18], [-13.43, -1.59, 23.27], [-11.59, -6.46, 22.85], [-15.25, -3.53, 22.78], [-5.3, 3.79, 22.85], [-1.71, 0.85, 22.73], [-17.14, -5.48, 22.51], [-13.78, -7.31, 21.69], [-11.26, -4.36, 21.24], [-9.93, -7.99, 21.41], [-2.22, 2.1, 20.41], [-13.98, -3.9, 20.44], [-5.82, 3.15, 20.3], [-10.35, -10.95, 19.15], [-4.27, 1.61, 18.8], [-9.91, -4.96, 19.0], [-11.11, -8.41, 19.06], [-15.54, -6.09, 20.26]], "largest_force_eV_per_A": 0.078}, "notes_on_the_results": {"warnings": ["The interface has rearranged, moving an atom of Pd in PdSb₂ by 1.7 Å. The work includes that, and another search could end elsewhere."]}, "run_times": ["structure search with the learned potential PET-MAD and D3 (222 atoms): 1,088 s on 16 vCPUs (AMD EPYC).", "r²SCAN+rVV10 relaxation of a slab in our DFT code, 7 runs (96 to 222 atoms): 179 to 2,242 s each on 16 vCPUs (AMD EPYC).", "r²SCAN+rVV10 single point of a slab in our DFT code, 3 runs (222 atoms): 252 to 535 s each on 60 vCPUs (AMD EPYC, Intel Xeon).", "r²SCAN+rVV10 single point of a slab in our DFT code, 4 runs (96 to 126 atoms): 95 to 165 s each on 16 vCPUs (AMD EPYC)."]}